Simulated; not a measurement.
{"formula": "Sc2GeTe4", "space_group": "C2/m", "property": "point defect", "of": {"defect": "As on Ge's site"}, "method": {"name": "HSE06 supercell at one k-point, with the atoms held where r²SCAN+rVV10 left them after a search in PBEsol, and corrected for its size", "program": "VASP 6.6.1, with our DFT code for the band gap and the permittivities, and pydefect 0.10.1 for the correction"}, "notes": ["Charges from +1 to −1 were calculated, in a supercell of 56 atoms whose images lie 11.0 Å apart. There, at one mean-value k-point, away from Γ, VASP relaxed eleven defect structures with PBEsol, and then, with r²SCAN+rVV10, the best at each charge that the defect held. A relaxation stops, often at its first step in the second functional, once it is predicted to gain under 4 meV more in the first or 8 meV in the second, and that gain is counted. One that runs out of steps may have up to 50 meV left. The size correction (after Kumagai and Oba) uses a static permittivity of 24 to 72 by axis.", "Only the nearest neighbours are listed, so longer bonds may be left out.", "The remaining notes are on the crystal's structure and ground state.", "With spin–orbit coupling a gap in r²SCAN+rVV10 is usually too narrow, so it needn't be nearer the real one than the gap without."], "caution": "The crystal's structure or ground state is in some doubt; see the notes after the results.", "values": {"host_band_gap_eV": 0.8, "stable_charges": [1, -1], "transition_levels": [{"charges": "+1/-1", "above_valence_band_eV": 0.62, "below_conduction_band_eV": 0.18}]}, "structure": {"cell": {"a": 15.418, "b": 4.139, "c": 7.21, "beta": 116.27}, "sites": [["Sc", "4i", 0.2596, 0, 0.2782], ["Ge", "2a", 0, 0, 0], ["Te", "4i", 0.1211, 0, 0.4554], ["Te", "4i", 0.3653, 0, 0.0242]], "relaxed_in": "r²SCAN+rVV10", "starting_structure": "a calculated one from the Alexandria database"}, "ground_state": {"method": "r²SCAN+rVV10", "program": "our DFT code", "energy_above_hull_meV_per_atom": 52, "magnetic_order": "none"}, "notes_on_the_results": {"notes": ["VASP then ran HSE06 on three of the defect's structures and on the perfect cell, with the atoms held. Those are the states that were stable in r²SCAN or might become so, and the hybrid hasn't tested any other charge. The valence-band top is the perfect cell's highest level, moved by r²SCAN's step from its k-point to the true top, and the gap of 0.8 eV is HSE06's by our DFT code. These values leave out spin–orbit coupling, which narrows the ground state's gap by 0.12 eV.", "As the Fermi level rises through the gap, the defect's charge goes from +1 to −1. (+1/−1) lies 0.62 eV above the valence-band top and 0.18 eV below the conduction-band bottom. It takes more than one electron at once (negative U), and there the charge 0 lies 0.12 eV higher.", "Counting from the valence-band top, the study from r²SCAN+rVV10's energies, in the same gap, has (+1/−1) at 0.57 eV.", "At a charge of +1, it has 6 Te at 2.92 to 2.95 Å and 2 Sc at 3.61 Å, where Ge had 6 Te at 2.99 Å and 2 Sc at 3.60 Å. At a charge of −1, it has 1 Sc at 2.62 Å and 3 Te at 2.74 to 2.77 Å, where Ge had 6 Te at 2.99 Å and 2 Sc at 3.60 Å (of which 1 Sc is now 4.34 Å away and 3 Te are now 3.55 to 3.60 Å away), and lies 0.9 Å off the site.", "The remaining notes are on the crystal's structure and ground state.", "In r²SCAN+rVV10, a gap as narrow as this crystal's is often half the real one, or less."], "on_the_method": {"known_error": "Twenty donors' levels were 0.13 eV from measured ones on average, but the eight deeper than 0.1 eV were 0.3 off and the worst 1.2."}}, "run_times": {"this_property": ["Our DFT code, r²SCAN single point, 2 runs (7 atoms): 8 s (48 k-points) and 14 s (200 k-points) on 4 vCPUs.", "Our DFT code, r²SCAN single point with band energies, 3 runs (7 atoms, 135 k-points): from 15 s (bands at 205 k-points) to 39 s (bands at 52 k-points) on 4 vCPUs, summing to 74 s.", "Our DFT code, HSE06 single point with band energies (7 atoms, 80 k-points, bands at 5 k-points): 1.9 min on 16 vCPUs (AMD EPYC).", "Our DFT code, r²SCAN single point with band energies (7 atoms, 108 k-points, bands at 4 k-points): 11 s on 4 vCPUs (AMD EPYC).", "Our DFT code, r²SCAN DFPT Γ-point phonons, permittivity and Born charges with their ground state (7 atoms, 135 k-points, 525-point k-mesh for the density and further k-points of its own for the field's response): 1.7 min on 16 vCPUs (Intel Xeon).", "pydefect, finite-size charge corrections, 12 runs: 2 s each on 4 vCPUs (AMD EPYC), summing to 24 s.", "Its runs, timed or not, include those on the perfect crystal, and the semilocal search for the defect's structures."]}}